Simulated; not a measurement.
{"formula": "C16H14N8S2", "space_group": "P2_1/c", "property": "electric field gradients and quadrupole couplings", "method": {"name": "r²SCAN+rVV10", "program": "dft", "known_error": "In our tests on 74 crystals, 83 quadrupole couplings of various elements lay typically 10% from the measured ones, and within 25% four times in five, though small ones can be far off."}, "notes": ["The gradients are for atoms at rest. Vzz is the tensor's principal value of largest size. A coupling is the size of eQVzz/h, for the isotope's tabulated quadrupole moment Q (Stone, IAEA, INDC(NDS)-0833, 2021). A site's number counts its element's sites in the structure's order.", "Our tests had no ²H, and no ¹⁴N in a molecule. Where water or a CH₃, NH₃ or NH₄ group turns, a measured coupling is an average, and can be far smaller.", "The remaining notes are on the crystal's structure and ground state.", "In a crystal of molecules, the gap in r²SCAN+rVV10 was typically 35 to 45% narrower than by G₀W₀ in our tests."], "caution": "Some of these results are doubtful; see the notes after them.", "values": {"sites": {"C1": {"Vzz_1e21_V_per_m2": 3.1, "asymmetry": 0.41}, "C2": {"Vzz_1e21_V_per_m2": -1.41, "asymmetry": 0.22}, "C3": {"Vzz_1e21_V_per_m2": -3.08, "asymmetry": 0.66}, "C4": {"Vzz_1e21_V_per_m2": 3.47, "asymmetry": 0.11}, "C5": {"Vzz_1e21_V_per_m2": 2.73, "asymmetry": 0.33}, "C6": {"Vzz_1e21_V_per_m2": 2.87, "asymmetry": 0.2}, "C7": {"Vzz_1e21_V_per_m2": 2.47, "asymmetry": 0.27}, "C8": {"Vzz_1e21_V_per_m2": 3.15, "asymmetry": 0.08}, "H1": {"Vzz_1e21_V_per_m2": 2.77, "asymmetry": 0.06, "isotope": "2H", "quadrupole_coupling_size_MHz": 0.192, "highest_NQR_line_MHz": 0.146}, "H2": {"Vzz_1e21_V_per_m2": 2.67, "asymmetry": 0.06, "isotope": "2H", "quadrupole_coupling_size_MHz": 0.185, "highest_NQR_line_MHz": 0.141}, "H3": {"Vzz_1e21_V_per_m2": 2.82, "asymmetry": 0.06, "isotope": "2H", "quadrupole_coupling_size_MHz": 0.195, "highest_NQR_line_MHz": 0.149}, "H4": {"Vzz_1e21_V_per_m2": 2.86, "asymmetry": 0.07, "isotope": "2H", "quadrupole_coupling_size_MHz": 0.198, "highest_NQR_line_MHz": 0.152}, "H5": {"Vzz_1e21_V_per_m2": 2.89, "asymmetry": 0.05, "isotope": "2H", "quadrupole_coupling_size_MHz": 0.199, "highest_NQR_line_MHz": 0.152}, "H6": {"Vzz_1e21_V_per_m2": 2.87, "asymmetry": 0.07, "isotope": "2H", "quadrupole_coupling_size_MHz": 0.198, "highest_NQR_line_MHz": 0.152}, "H7": {"Vzz_1e21_V_per_m2": 2.91, "asymmetry": 0.06, "isotope": "2H", "quadrupole_coupling_size_MHz": 0.201, "highest_NQR_line_MHz": 0.154}, "N1": {"Vzz_1e21_V_per_m2": -8.47, "asymmetry": 0.64, "Vzz_axis": "at 43° to its shortest bond (to C)", "isotope": "14N", "quadrupole_coupling_size_MHz": 4.19, "highest_NQR_line_MHz": 3.81}, "N2": {"Vzz_1e21_V_per_m2": -9.63, "asymmetry": 0.34, "Vzz_axis": "at 54° to its shortest bond (to N)", "isotope": "14N", "quadrupole_coupling_size_MHz": 4.76, "highest_NQR_line_MHz": 3.97}, "N3": {"Vzz_1e21_V_per_m2": -8.71, "asymmetry": 0.87, "Vzz_axis": "at 43° to its shortest bond (to N)", "isotope": "14N", "quadrupole_coupling_size_MHz": 4.3, "highest_NQR_line_MHz": 4.16}, "N4": {"Vzz_1e21_V_per_m2": -6.5, "asymmetry": 0.45, "Vzz_axis": "at 88° to its shortest bond (to C)", "isotope": "14N", "quadrupole_coupling_size_MHz": 3.21, "highest_NQR_line_MHz": 2.77}, "S": {"Vzz_1e21_V_per_m2": -23.9, "asymmetry": 0.81, "isotope": "33S", "quadrupole_coupling_size_MHz": 40.0, "highest_NQR_line_MHz": 22.1}}}, "structure": {"cell": {"a": 9.304, "b": 13.439, "c": 6.726, "beta": 102.26}, "sites": [["C", "4e", 0.0289, 0.0383, 0.4354], ["C", "4e", 0.1213, 0.5926, 0.6861], ["C", "4e", 0.3553, 0.6747, 0.6382], ["C", "4e", 0.3458, 0.2112, 0.7973], ["C", "4e", 0.4055, 0.7275, 0.1535], ["C", "4e", 0.3978, 0.114, 0.8125], ["C", "4e", 0.452, 0.5949, 0.6547], ["C", "4e", 0.4447, 0.21, 0.3143], ["H", "4e", 0.0515, 0.5559, 0.203], ["H", "4e", 0.0611, 0.1071, 0.5193], ["H", "4e", 0.2291, 0.226, 0.7722], ["H", "4e", 0.3272, 0.6669, 0.1393], ["H", "4e", 0.3209, 0.0526, 0.8028], ["H", "4e", 0.4107, 0.5194, 0.6371], ["H", "4e", 0.4039, 0.1344, 0.3025], ["N", "4e", 0.0201, 0.1103, 0.8881], ["N", "4e", 0.024, 0.188, 0.017], ["N", "4e", 0.1058, 0.7176, 0.4741], ["N", "4e", 0.2014, 0.658, 0.6019], ["S", "4e", 0.1961, 0.504, 0.8642]], "relaxed_in": "r²SCAN+rVV10", "starting_structure": "a measured one from the Crystallography Open Database"}, "ground_state": {"method": "r²SCAN+rVV10", "program": "dft", "energy_above_hull_meV_per_atom": 294, "magnetic_order": "none"}, "notes_on_the_results": {"notes": ["By Löwdin's projections, N1's p orbital along the axis of Vzz holds 1.54 electrons, and the two across it 1.12 each on average; N2's p orbital along the axis of Vzz holds 1.48 electrons, and the two across it 1.04 each on average; N3's p orbital along the axis of Vzz holds 1.47 electrons, and the two across it 1.07 each on average. These counts move charge from anions to cations, so they compare only between sites with like neighbours, and to about 0.03 electron. In our tests such counts followed large changes of a gradient, but not always those of about 10%.", "Where the asymmetry is near 1, Vzz's sign and axis say little.", "The remaining notes are on the crystal's structure and ground state.", "Its volume ends 6% smaller and its cell's c ends 6% shorter than in the measured structure from which it began. The calculation leaves out thermal and zero-point expansion."]}, "run_times": {"this_property": ["r²SCAN+rVV10 single point with electric field gradients (80 atoms, 48 k-points): 21 s on 16 vCPUs (AMD EPYC).", "r²SCAN+rVV10 single point (80 atoms, 48 k-points): 31 s on 16 vCPUs (AMD EPYC).", "Together these used 14 vCPU-minutes."]}}